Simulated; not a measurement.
{"formula": "C4H14Cl4HgN2", "space_group": "P2_1/c", "property": "phonon spectrum", "method": {"name": "harmonic phonons by finite displacements in r²SCAN+rVV10", "program": "The DFT code for the forces and phonopy 4.13 for the interpolation, with our own scripts for the force constants and sums", "known_error": "In our tests of r²SCAN on insulators without moments, the highest optical frequency at Γ, without any longitudinal shift, was typically 1.3% from the measured one (91 crystals) and the entropy at 298 K 1.2% (62), with nine in ten within about 6 and 4%, but one soft polar mode was 30% too low."}, "notes": ["The force constants are from frozen waves at 8 distinct wavevectors, on a superlattice that is at least 15 Å across.", "The LO–TO splitting is from Born charges and ε∞ found by perturbation theory with r²SCAN.", "The optical frequencies at Γ are without the shift of the longitudinal modes.", "The sums over the modes are given whether or not the crystal survives to each temperature, and leave out anharmonicity and thermal expansion.", "An instability between the calculated wavevectors could be missed, as could a weak one to a uniform strain.", "The Debye temperature is that of a Debye spectrum with the same mean frequency, and can lie far from the usual one, which rests on the sound waves.", "The dispersion's lines are in the reciprocal axes of the conventional cell, and run from Γ up to the wave that doubles the primitive cell. A point with * is interpolated, which is least sure for the lowest branches, and can make a real mode imaginary. At ζ = 0 the longitudinal modes have their shift for that direction. Only the lowest and the highest modes are listed, and … stands for the rest.", "Wavevectors q are in the reciprocal axes of the conventional cell.", "The values leave out spin–orbit coupling.", "The remaining notes are on the crystal's structure and ground state.", "The gap in r²SCAN+rVV10 is typically 20 to 30% too narrow, by our tests."], "caution": "Some of these results are doubtful; see the notes after them.", "structure": {"cell": {"a": 9.042, "b": 7.656, "c": 7.957, "beta": 103.21}, "sites": [["N", "4e", 0.2199, 0.0356, 0.5626], ["H", "4e", 0.1494, 0.045, 0.6469], ["H", "4e", 0.1601, 0.5249, 0.9519], ["H", "4e", 0.2445, 0.163, 0.5352], ["H", "4e", 0.3176, 0.6957, 0.1699], ["H", "4e", 0.4006, 0.6428, 0.8958], ["H", "4e", 0.4141, 0.5044, 0.2605], ["H", "4e", 0.4498, 0.181, 0.4242], ["Hg", "2a", 0, 0, 0], ["C", "4e", 0.3586, 0.5683, 0.1401], ["C", "4e", 0.4633, 0.5858, 0.0174], ["Cl", "4e", 0.0389, 0.7346, 0.7711], ["Cl", "4e", 0.2789, 0.0521, 0.0587]], "relaxed_in": "r²SCAN+rVV10", "starting_structure": "a measured one from the Crystallography Open Database"}, "values": {"has_imaginary_modes": null, "highest_frequency_cm-1": 3349, "optical_frequencies_at_gamma_cm-1": [31, 44, 50, 51, 52, 56, 61, 62, 63, 66, 67, 79, 82, 84, 91, 93, 96, 97, 105, 109, 110, 112, 119, 122, 124, 125, 128, 132, 142, 143, 146, 151, 158, 159, 168, 183, 191, 197, 207, 208, 209, 232, 239, 250, 253, 256, 258, 296, 299, 330, 335, 336, 339, 427, 431, 504, 506, 720, 723, 794, 802, 875, 878, 880, 880, 908, 911, 969, 973, 986, 989, 1027, 1030, 1063, 1063, 1077, 1077, 1088, 1093, 1153, 1161, 1206, 1212, 1278, 1280, 1321, 1323, 1335, 1336, 1358, 1360, 1364, 1372, 1395, 1398, 1402, 1405, 1410, 1410, 1443, 1446, 1458, 1460, 1492, 1492, 1493, 1495, 1507, 1511, 1515, 1520, 1607, 1608, 1612, 1623, 1637, 1645, 1657, 1661, 3018, 3019, 3031, 3032, 3055, 3057, 3066, 3068, 3072, 3074, 3081, 3083, 3130, 3131, 3131, 3131, 3183, 3184, 3185, 3188, 3233, 3233, 3234, 3234, 3338, 3339, 3341, 3347], "highest_longitudinal_frequency_at_gamma_cm-1": 3349, "frequencies_at_zone_boundary_cm-1": {"q = (1/2, 0, 0)": [18, 27, 32, 40, 46, 49, 50, 54, 54, 54, 57, 64, 74, 74, 77, 82, 83, 91, 92, 96, 100, 102, 106, 110, 112, 113, 120, 121, 131, 136, 138, 138, 141, 146, 148, 156, 163, 166, 188, 192, 194, 204, 208, 210, 236, 240, 251, 254, 258, 271, 294, 295, 332, 336, 337, 339, 427, 431, 505, 506, 720, 724, 795, 803, 873, 877, 879, 880, 907, 907, 975, 978, 988, 993, 1024, 1026, 1059, 1064, 1077, 1078, 1088, 1089, 1159, 1159, 1208, 1215, 1275, 1278, 1321, 1323, 1336, 1336, 1359, 1361, 1363, 1372, 1395, 1399, 1403, 1403, 1410, 1411, 1443, 1446, 1459, 1460, 1492, 1492, 1493, 1495, 1507, 1512, 1514, 1523, 1608, 1609, 1613, 1623, 1637, 1645, 1657, 1661, 3018, 3019, 3031, 3032, 3055, 3057, 3066, 3068, 3072, 3074, 3081, 3083, 3130, 3131, 3131, 3131, 3183, 3185, 3186, 3188, 3233, 3234, 3234, 3238, 3337, 3339, 3343, 3347], "q = (1/2, 0, 1/2)": [27, 27, 39, 39, 48, 48, 54, 54, 63, 63, 68, 68, 76, 76, 84, 84, 92, 92, 97, 97, 99, 99, 103, 103, 108, 108, 126, 126, 137, 137, 139, 139, 140, 140, 149, 149, 166, 166, 177, 177, 204, 204, 206, 206, 245, 245, 247, 247, 262, 262, 296, 296, 334, 334, 339, 339, 429, 429, 505, 505, 721, 721, 799, 799, 875, 875, 880, 880, 907, 907, 978, 978, 989, 989, 1026, 1026, 1061, 1061, 1078, 1078, 1088, 1088, 1159, 1159, 1211, 1211, 1277, 1277, 1322, 1322, 1336, 1336, 1359, 1359, 1367, 1367, 1398, 1398, 1403, 1403, 1410, 1410, 1445, 1445, 1460, 1460, 1492, 1492, 1494, 1494, 1512, 1512, 1514, 1514, 1609, 1609, 1616, 1616, 1641, 1641, 1658, 1658, 3019, 3019, 3032, 3032, 3056, 3056, 3067, 3067, 3073, 3073, 3082, 3082, 3131, 3131, 3131, 3131, 3184, 3184, 3186, 3186, 3232, 3232, 3235, 3235, 3338, 3338, 3348, 3348], "q = (0, 1/2, 0)": [31, 31, 36, 36, 46, 46, 53, 53, 61, 61, 70, 70, 74, 74, 80, 80, 83, 83, 94, 94, 98, 98, 106, 106, 119, 119, 120, 120, 134, 134, 139, 139, 145, 145, 153, 153, 162, 162, 174, 174, 209, 209, 231, 231, 243, 243, 249, 249, 257, 257, 297, 297, 333, 333, 340, 340, 429, 429, 505, 505, 721, 721, 799, 799, 878, 878, 880, 880, 909, 909, 972, 972, 988, 988, 1029, 1029, 1064, 1064, 1077, 1077, 1091, 1091, 1158, 1158, 1209, 1209, 1279, 1279, 1322, 1322, 1336, 1336, 1358, 1358, 1367, 1367, 1398, 1398, 1400, 1400, 1410, 1410, 1444, 1444, 1459, 1459, 1493, 1493, 1495, 1495, 1513, 1513, 1516, 1516, 1608, 1608, 1618, 1618, 1643, 1643, 1659, 1659, 3019, 3019, 3032, 3032, 3055, 3055, 3067, 3067, 3073, 3073, 3082, 3082, 3130, 3130, 3131, 3131, 3185, 3185, 3193, 3193, 3234, 3234, 3239, 3239, 3338, 3338, 3344, 3344], "q = (1/2, 1/2, 1/2)": [32, 32, 37, 37, 55, 55, 57, 57, 62, 62, 68, 68, 79, 79, 81, 81, 89, 89, 95, 95, 99, 99, 109, 109, 112, 112, 119, 119, 126, 126, 137, 137, 144, 144, 145, 145, 168, 168, 185, 185, 209, 209, 217, 217, 242, 242, 245, 245, 260, 260, 296, 296, 337, 337, 339, 339, 429, 429, 506, 506, 721, 721, 799, 799, 876, 876, 880, 880, 907, 907, 978, 978, 991, 991, 1025, 1025, 1062, 1062, 1078, 1078, 1089, 1089, 1159, 1159, 1211, 1211, 1277, 1277, 1322, 1322, 1336, 1336, 1359, 1359, 1366, 1366, 1397, 1397, 1400, 1400, 1411, 1411, 1445, 1445, 1459, 1459, 1493, 1493, 1496, 1496, 1513, 1513, 1514, 1514, 1610, 1610, 1616, 1616, 1641, 1641, 1658, 1658, 3019, 3019, 3032, 3032, 3056, 3056, 3067, 3067, 3073, 3073, 3082, 3082, 3130, 3130, 3131, 3131, 3188, 3188, 3188, 3188, 3234, 3234, 3236, 3236, 3338, 3338, 3346, 3346], "q = (0, 1/2, 1/2)": [32, 32, 44, 44, 52, 52, 60, 60, 66, 66, 67, 67, 73, 73, 82, 82, 87, 87, 90, 90, 100, 100, 106, 106, 113, 113, 116, 116, 128, 128, 140, 140, 143, 143, 154, 154, 160, 160, 186, 186, 212, 212, 221, 221, 243, 243, 245, 245, 257, 257, 298, 298, 335, 335, 339, 339, 430, 430, 505, 505, 722, 722, 798, 798, 878, 878, 880, 880, 909, 909, 973, 973, 988, 988, 1029, 1029, 1063, 1063, 1077, 1077, 1091, 1091, 1158, 1158, 1209, 1209, 1279, 1279, 1322, 1322, 1336, 1336, 1358, 1358, 1367, 1367, 1398, 1398, 1399, 1399, 1410, 1410, 1445, 1445, 1459, 1459, 1493, 1493, 1496, 1496, 1513, 1513, 1514, 1514, 1609, 1609, 1616, 1616, 1641, 1641, 1658, 1658, 3019, 3019, 3032, 3032, 3056, 3056, 3067, 3067, 3073, 3073, 3082, 3082, 3130, 3130, 3131, 3131, 3188, 3188, 3189, 3189, 3234, 3234, 3236, 3236, 3338, 3338, 3344, 3344], "q = (0, 0, 1/2)": [36, 36, 39, 39, 50, 50, 58, 58, 65, 65, 72, 72, 72, 72, 81, 81, 83, 83, 91, 91, 96, 96, 107, 107, 111, 111, 123, 123, 132, 132, 139, 139, 150, 150, 163, 163, 165, 165, 174, 174, 206, 206, 210, 210, 244, 244, 248, 248, 258, 258, 297, 297, 332, 332, 339, 339, 430, 430, 504, 504, 722, 722, 798, 798, 877, 877, 880, 880, 909, 909, 972, 972, 988, 988, 1029, 1029, 1063, 1063, 1077, 1077, 1090, 1090, 1158, 1158, 1209, 1209, 1279, 1279, 1323, 1323, 1336, 1336, 1359, 1359, 1368, 1368, 1398, 1398, 1401, 1401, 1410, 1410, 1445, 1445, 1459, 1459, 1492, 1492, 1495, 1495, 1512, 1512, 1514, 1514, 1609, 1609, 1615, 1615, 1641, 1641, 1658, 1658, 3019, 3019, 3032, 3032, 3056, 3056, 3067, 3067, 3073, 3073, 3083, 3083, 3131, 3131, 3131, 3131, 3184, 3184, 3186, 3186, 3233, 3233, 3236, 3236, 3338, 3338, 3347, 3347], "q = (1/2, 1/2, 0)": [39, 39, 41, 41, 43, 43, 50, 50, 60, 60, 71, 71, 77, 77, 79, 79, 88, 88, 92, 92, 97, 97, 99, 99, 113, 113, 127, 127, 130, 130, 139, 139, 144, 144, 153, 153, 167, 167, 173, 173, 208, 208, 219, 219, 244, 244, 248, 248, 262, 262, 294, 294, 335, 335, 339, 339, 429, 429, 506, 506, 722, 722, 800, 800, 875, 875, 880, 880, 907, 907, 977, 977, 991, 991, 1025, 1025, 1062, 1062, 1077, 1077, 1089, 1089, 1160, 1160, 1211, 1211, 1277, 1277, 1322, 1322, 1337, 1337, 1358, 1358, 1367, 1367, 1397, 1397, 1401, 1401, 1410, 1410, 1444, 1444, 1459, 1459, 1493, 1493, 1495, 1495, 1512, 1512, 1517, 1517, 1608, 1608, 1618, 1618, 1642, 1642, 1658, 1658, 3019, 3019, 3032, 3032, 3055, 3055, 3067, 3067, 3073, 3073, 3082, 3082, 3130, 3130, 3131, 3131, 3185, 3185, 3192, 3192, 3234, 3234, 3238, 3238, 3338, 3338, 3344, 3344]}, "dispersion_cm-1": {"(ζ, 0, 0)": {"ζ = 0": [0, 0, 0, 31, 45, 50, 51, 52, 56, 61, 62, 63, 66, 67, 80, 82, 84, "…", 3238, 3338, 3339, 3343, 3347], "ζ = 1/4*": [13, 19, 30, 31, 46, 49, 52, 54, 56, 57, 57, 63, 70, 70, 80, "…", 3238, 3337, 3339, 3343, 3347], "ζ = 1/2": [18, 27, 32, 41, 46, 49, 50, 54, 54, 54, 57, 64, 74, 74, 77, "…", 3238, 3337, 3339, 3343, 3347]}, "(0, ζ, 0)": {"ζ = 0": [0, 0, 0, 31, 47, 50, 51, 52, 56, 62, 62, 63, 67, 68, 79, 82, 86, "…", 3249, 3338, 3339, 3341, 3348], "ζ = 1/4*": [16, 21, 35, 38, 38, 51, 52, 55, 55, 61, 66, 70, 70, 73, 76, "…", 3246, 3338, 3339, 3341, 3347], "ζ = 1/2": [31, 31, 36, 36, 46, 46, 53, 53, 61, 61, 70, 70, 74, 74, 80, 80, 83, 83, 94, 94, 98, 98, 106, 106, 119, 119, 120, 120, 134, 134, "…", 3193, 3193, 3234, 3234, 3239, 3239, 3339, 3339, 3344, 3344]}, "(0, 0, ζ)": {"ζ = 0": [0, 0, 0, 31, 45, 51, 52, 56, 61, 62, 63, 63, 66, 67, 81, 82, 84, "…", 3238, 3338, 3339, 3345, 3347], "ζ = 1/4*": [18, 22, 32, 37, 48, 50, 56, 58, 61, 61, 67, 67, 70, 72, 78, "…", 3237, 3338, 3339, 3346, 3347], "ζ = 1/2": [36, 36, 39, 39, 50, 50, 58, 58, 65, 65, 72, 72, 72, 72, 81, 81, 83, 83, 91, 91, 96, 96, 107, 107, 111, 111, 123, 123, 132, 132, "…", 3186, 3186, 3233, 3233, 3236, 3236, 3338, 3338, 3347, 3347]}}, "density_of_states": {"bin_width_cm-1": 200, "percent_of_modes": [27, 11, 3, 2, 7, 7, 10, 10, 5, 0, 0, 0, 0, 0, 0, 13, 5]}, "mean_frequency_cm-1": 1177, "mean_frequency_by_element_cm-1": {"N": 690, "H": 1727, "Hg": 70, "C": 814, "Cl": 134}, "debye_temperature_of_the_mean_frequency_K": 2258, "widest_gap_cm-1": 1357, "branch_groups": [{"branches": 50, "range_cm-1": [0, 274], "kinetic_energy_percent": {"Cl": 48, "C": 16, "N": 12, "H": 12, "Hg": 12}}, {"branches": 2, "range_cm-1": [294, 299], "kinetic_energy_percent": {"H": 48, "N": 33, "C": 18}}, {"branches": 4, "range_cm-1": [330, 340], "kinetic_energy_percent": {"H": 87}}, {"branches": 2, "range_cm-1": [427, 432], "kinetic_energy_percent": {"H": 41, "C": 38, "N": 21}}, {"branches": 2, "range_cm-1": [504, 506], "kinetic_energy_percent": {"C": 57, "H": 41}}, {"branches": 2, "range_cm-1": [720, 724], "kinetic_energy_percent": {"H": 78, "C": 17}}, {"branches": 2, "range_cm-1": [794, 803], "kinetic_energy_percent": {"H": 60, "C": 39}}, {"branches": 4, "range_cm-1": [873, 881], "kinetic_energy_percent": {"H": 57, "C": 29, "N": 15}}, {"branches": 2, "range_cm-1": [906, 911], "kinetic_energy_percent": {"C": 40, "H": 37, "N": 22}}, {"branches": 2, "range_cm-1": [969, 979], "kinetic_energy_percent": {"H": 78, "C": 17}}, {"branches": 2, "range_cm-1": [986, 993], "kinetic_energy_percent": {"H": 59, "C": 34}}, {"branches": 2, "range_cm-1": [1024, 1030], "kinetic_energy_percent": {"H": 44, "C": 39, "N": 16}}, {"branches": 2, "range_cm-1": [1059, 1064], "kinetic_energy_percent": {"H": 81, "C": 12}}, {"branches": 2, "range_cm-1": [1077, 1078], "kinetic_energy_percent": {"C": 57, "H": 34}}, {"branches": 2, "range_cm-1": [1087, 1095], "kinetic_energy_percent": {"H": 69, "C": 26}}, {"branches": 2, "range_cm-1": [1153, 1161], "kinetic_energy_percent": {"H": 51, "C": 41}}, {"branches": 2, "range_cm-1": [1206, 1215], "kinetic_energy_percent": {"H": 51, "C": 45}}, {"branches": 2, "range_cm-1": [1275, 1281], "kinetic_energy_percent": {"H": 73, "C": 22}}, {"branches": 2, "range_cm-1": [1321, 1323], "kinetic_energy_percent": {"H": 69, "C": 27}}, {"branches": 2, "range_cm-1": [1335, 1337], "kinetic_energy_percent": {"H": 87, "C": 10}}, {"branches": 4, "range_cm-1": [1358, 1372], "kinetic_energy_percent": {"H": 86}}, {"branches": 6, "range_cm-1": [1395, 1411], "kinetic_energy_percent": {"H": 68, "C": 30}}, {"branches": 2, "range_cm-1": [1443, 1446], "kinetic_energy_percent": {"H": 93}}, {"branches": 2, "range_cm-1": [1458, 1461], "kinetic_energy_percent": {"H": 91}}, {"branches": 4, "range_cm-1": [1492, 1496], "kinetic_energy_percent": {"H": 93}}, {"branches": 4, "range_cm-1": [1507, 1523], "kinetic_energy_percent": {"H": 86, "N": 13}}, {"branches": 4, "range_cm-1": [1607, 1623], "kinetic_energy_percent": {"H": 97}}, {"branches": 2, "range_cm-1": [1637, 1646], "kinetic_energy_percent": {"H": 97}}, {"branches": 2, "range_cm-1": [1657, 1661], "kinetic_energy_percent": {"H": 97}}, {"branches": 2, "range_cm-1": [3018, 3019], "kinetic_energy_percent": {"H": 95}}, {"branches": 2, "range_cm-1": [3031, 3032], "kinetic_energy_percent": {"H": 95}}, {"branches": 2, "range_cm-1": [3055, 3057], "kinetic_energy_percent": {"H": 91}}, {"branches": 4, "range_cm-1": [3066, 3074], "kinetic_energy_percent": {"H": 94}}, {"branches": 2, "range_cm-1": [3081, 3083], "kinetic_energy_percent": {"H": 92}}, {"branches": 4, "range_cm-1": [3130, 3131], "kinetic_energy_percent": {"H": 90}}, {"branches": 4, "range_cm-1": [3183, 3194], "kinetic_energy_percent": {"H": 95}}, {"branches": 4, "range_cm-1": [3232, 3249], "kinetic_energy_percent": {"H": 92}}, {"branches": 4, "range_cm-1": [3337, 3349], "kinetic_energy_percent": {"H": 93}}], "zero_point_energy_meV_per_atom": 218.9, "vibrational_free_energy_meV_per_atom": {"50 K": 218, "100 K": 216, "200 K": 207, "298 K": 194, "600 K": 132, "1000 K": 14}, "vibrational_entropy_J_per_K_mol_atoms": {"50 K": 2.4, "100 K": 6.0, "200 K": 11.3, "298 K": 15.1, "600 K": 23.9, "1000 K": 32.6}, "isochoric_heat_capacity_J_per_K_mol_atoms": {"50 K": 3.7, "100 K": 6.5, "200 K": 8.8, "298 K": 10.4, "600 K": 15.1, "1000 K": 18.8}, "isochoric_specific_heat_at_298_K_J_per_g_K": 0.604, "mean_on_site_force_constant_N_per_m": {"N": 966, "H": 241, "Hg": 98, "C": 824, "Cl": 47}, "rms_displacement_along_one_axis_at_298_K_Å": null, "rms_displacement_along_one_axis_at_0_K_Å": null, "rms_displacement_by_axis_at_298_K_Å": null}, "ground_state": {"method": "r²SCAN+rVV10", "program": "dft", "energy_above_hull_meV_per_atom": 45, "magnetic_order": "none"}, "notes_on_the_results": {"notes": ["The zone's boundary is listed only where a wave doubles the cell. The softest mode there has 59% of its kinetic energy on Hg and 27% on Cl, and moves the atoms mostly along b. H moves furthest.", "A mode at Γ or on the zone's boundary is too soft, beside the calculation's noise, to be sure of its frequency or that it's real, so the displacements are unsettled and may be far off, and the sums at 50 to 200 K are less sure than the rest."]}, "run_times": {"this_property": ["r²SCAN+rVV10 single point, 350 runs: from 7 s (50 atoms, 32 k-points) to 64 s (100 atoms, 16 k-points) on 16 vCPUs, summing to 2.6 h.", "r²SCAN DFPT permittivity and Born charges with their ground state (50 atoms, 30 k-points, further k-points of its own for the field's response): 34 s on 16 vCPUs (Intel Xeon).", "phonopy, phonon spectrum and thermal properties from given force constants (50 atoms): 46 s on 4 vCPUs (Intel Xeon).", "phonopy, phonon density of states from given force constants (50 atoms): 5 s on 4 vCPUs (Intel Xeon).", "phonopy, phonon dispersion from given force constants (50 atoms): 4 s on 4 vCPUs (Intel Xeon).", "Together these used 42 vCPU-hours."]}}